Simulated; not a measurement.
{"formula": "RbF", "space_group": "Pm-3m", "property": "lattice thermal conductivity", "of": {"temperature_K": 300}, "method": {"name": "the phonons' Boltzmann equation with three-phonon, four-phonon and isotope scattering, and wave-like tunnelling between branches, on forces from r²SCAN", "program": "The DFT code, phono3py 4.13 and FourPhonon 1.3, with our own scripts for the force constants", "known_error": "In our tests near 300 K, some in PBEsol, crystals that were too anharmonic for this method or had imaginary modes came out at 0.3 to 4 times the measured value."}, "notes": ["Wavevectors q are in the reciprocal axes of the conventional cell.", "The remaining notes are on the crystal's structure and ground state.", "A real form can lie above another if it is made at high pressure or temperature. DFT can also misrank two forms, as r²SCAN puts rutile above anatase, and hcp Co above bcc.", "The gap of a halide in r²SCAN is typically 25 to 35% too narrow, by our tests."], "caution": "Some of these results are doubtful; see the notes after them.", "structure": {"cell": {"a": 3.376}, "sites": [["Rb", "1a", 0, 0, 0], ["F", "1b", 0.5, 0.5, 0.5]], "relaxed_in": "r²SCAN", "starting_structure": "a calculated one from the Materials Project"}, "values": {"conductivity_W_per_m_K": null}, "ground_state": {"method": "r²SCAN", "program": "dft", "energy_above_hull_meV_per_atom": 52, "magnetic_order": "none"}, "notes_on_the_results": {"notes": ["The conductivity isn't settled, since at 300 K the calculated widths of its phonons are on average 12.1% of their frequencies, and we trust this perturbation theory only up to 8%. The fitted force constants give no imaginary phonon.", "The solution itself came to 2.25 W/(m K), as a mean over directions. That and the figures below may be far off, and count as no values. In our tests, crystals that were too anharmonic mostly came out at 0.4 to 0.9 times their measured conductivities, but CuI at 4 times. The force constants were fitted to the forces in 72 randomly displaced supercells, with Born charges found by perturbation theory with r²SCAN.", "The heat capacity is 2.07 MJ/(m³ K). In displacements as large as classical thermal motion's, the cubic forces are 22% of the harmonic ones. The strongest bonds set that figure, which says little of a loosely held atom. Over all the modes, most of which carry little heat, the phonons' widths are on average 12.1% of their frequencies. Four-phonon collisions make 32% of the scattering of those that carry the heat.", "Half of the heat is carried by phonons below 61 cm⁻¹, and nine tenths below 121, in a spectrum that reaches 270. Half is carried by free paths of over 3.2 nm, in modes that hold 5.7% of the heat capacity. Half is carried by phonons that are faster than 2.7 km/s, and half by those that live longer than 1.2 ps. These medians follow whichever modes still carry the heat, so more scattering can raise them.", "By frequency, in steps of 20 cm⁻¹ from zero, the shares of the heat are 3, 20, 25, 22, 12, 8, 4 and 2%, with 4% above 160. By branch, counted from the lowest at each wavevector, they are 29, 36, 27, 3, 2 and 4%.", "These are the 8 modes with the largest shares of the heat on this mesh of 9,261 wavevectors, each with its number of equivalent wavevectors, its frequency, speed and lifetime, and their joint share: branch 3 at q = (1/21, 0, 0), ×6, 21 cm⁻¹, 4.5 km/s, 31 ps, 3.8%; branch 3 at q = (2/21, 1/21, 0), ×24, 43 cm⁻¹, 4.2 km/s, 7.7 ps, 2.3%; branch 2 at q = (1/21, 1/21, 0), ×12, 20 cm⁻¹, 3.0 km/s, 23 ps, 2.1%; branch 2 at q = (2/21, 1/21, 0), ×24, 24 cm⁻¹, 3.6 km/s, 7.6 ps, 1.6%; branch 3 at q = (1/21, 1/21, 0), ×12, 24 cm⁻¹, 3.6 km/s, 12 ps, 1.6%; branch 3 at q = (2/21, 1/21, 1/21), ×24, 43 cm⁻¹, 4.1 km/s, 5.5 ps, 1.5%; branch 2 at q = (1/7, 2/21, 1/21), ×48, 44 cm⁻¹, 3.4 km/s, 3.8 ps, 1.3%; branch 2 at q = (2/21, 2/21, 1/21), ×24, 39 cm⁻¹, 2.8 km/s, 9.5 ps, 1.1%. The modes nearest Γ also stand for the longer waves that the mesh misses, so their shares, and those of the lowest frequencies, depend on the mesh. The four-phonon rates are sampled at random, so the lifetime and share of a mode that is scattered mostly that way can be far off.", "It would be 48% higher without four-phonon scattering, the same with one isotope of each element, and the same by relaxation times, which treat every collision as resisting the flow. Tunnelling between modes gives 8% of it, or 0.18 W/(m K), which is left out of the shares of the heat above. Our own correction for the longest sound waves, which phono3py's mesh samples poorly, gives 4% of the conductivity. In grains of 100 nm, whose walls scatter every phonon, it is 2.04 W/(m K), or 91% as much. That includes 0.18 W/(m K) of tunnelling, which was calculated again with the walls' scattering added to the modes' widths. Of the heat in those grains, tunnelling aside, half is carried below 62 cm⁻¹ and nine tenths below 125, and the lowest three branches carry 91%. Tunnelling isn't calculated again for the mean values without four-phonon scattering and with one isotope of each element, but is held at 0.18 W/(m K).", "By the fitted force constants, the lowest optical mode at Γ is 131 cm⁻¹, with 82% of its kinetic energy on F and 18% on Rb; and the lowest mode of the waves that double the cell, at M, is 25 cm⁻¹, with 100% of its kinetic energy on Rb. Under 40 cm⁻¹ the fit can be off by tens of cm⁻¹, and can hide a weak instability. A mode can be low because its atoms are heavy, so these shares needn't show which atom is held most loosely.", "At 300 K its phonons are strongly damped. Heat then also shifts their frequencies, which is left out, and can change the value by a third or more.", "A separate calculation of its harmonic spectrum, by frozen waves, found no imaginary mode at its own wavevectors.", "The remaining notes are on the crystal's structure and ground state.", "The crystal lies 52 meV per atom above another structure of this formula, a measured one (COD 9008708) in space group Fm-3m."]}, "run_times": {"this_property": ["Drawing of randomly displaced supercells: 1 s on 4 vCPUs (AMD EPYC).", "r²SCAN single point, 74 runs: from 6 s (20 atoms, 8 k-points) to 21 s (30 atoms, 10 k-points) on 4 vCPUs (Intel Xeon), summing to 14 min.", "r²SCAN single point, 2 runs (30 atoms, 18 k-points): 8 to 12 s each on 16 vCPUs (Intel Xeon).", "r²SCAN DFPT permittivity and Born charges with their ground state (2 atoms, 256 k-points, further k-points of its own for the field's response): 7 s on 4 vCPUs (Intel Xeon).", "phono3py and FourPhonon, phonon Boltzmann transport with three-phonon scattering and randomly sampled four-phonon processes, after a fit of force constants to given forces (2 atoms, 9,261 three-phonon q-points): 2.7 min on 16 vCPUs (AMD EPYC).", "Together these used 1.7 vCPU-hours."]}}